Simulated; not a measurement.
{"formula": "CuGaSeS", "space_group": "I2_12_12_1", "property": "point defect", "of": {"defect": "Mg on Ga's site"}, "method": {"name": "r²SCAN supercell at one k-point, searched from several starting structures in PBEsol, corrected for its size, and set against HSE06's band edges", "program": "VASP 6.6.1, with our DFT code for the band edges and the permittivity, and pydefect 0.10.1 for the correction", "known_error": "Twenty-four acceptors' levels were 0.26 eV from measured ones on average, and mostly too deep; formation energies were 0.5 eV off for Schottky and Frenkel pairs, nearly all in halides, and a like calculation of neutral oxygen vacancies was 0.8 eV off."}, "notes": ["Charges from +1 to −1 were calculated, in a supercell of 48 atoms whose images lie 10.2 Å apart. There, at one mean-value k-point, away from Γ, VASP relaxed eight defect structures with PBEsol, and then, with r²SCAN, the best at each charge that the defect held. A relaxation stops, often at its first step in the second functional, once it is predicted to gain under 4 meV more in the first or 8 meV in the second, and that gain is counted. One that runs out of steps may have up to 50 meV left. The size correction (after Kumagai and Oba) uses a static permittivity of 10.4 to 11.2 by axis.", "Only the nearest neighbours are listed, so longer bonds may be left out.", "The remaining notes are on the crystal's structure and ground state.", "r²SCAN puts Cu's and Ag's filled d levels too high, so such a compound's gap is typically 0.6 to 1.1 eV too narrow, and can close."], "values": {"host_band_gap_eV": 1.74, "stable_charges": [0, -1], "transition_levels": [{"charges": "0/-1", "above_valence_band_eV": 0.06, "below_conduction_band_eV": 1.68, "kind": "shallow acceptor"}], "formation_energy_with_fermi_level_at_valence_band_top_eV": {"0": 0.97, "-1": 1.03}, "formation_energy_with_fermi_level_in_mid_gap_eV": 0.16, "growth_for_these_energies": {"favours_the_defect": "most", "chemical_potentials_from_elements_at_0_K_eV": {"Mg": -2.6, "Ga": -1.34}, "in_equilibrium_with": ["the phases into which the crystal would decompose, in its place", "solid CuGaS₂ from the Materials Project", "solid CuGaSe₂ from the Materials Project", "solid MgS from the Materials Project", "solid Cu₂GaSe₃ from OQMD"]}}, "structure": {"cell": {"a": 5.437, "b": 5.477, "c": 10.821}, "sites": [["Cu", "4c", 0, 0.25, 0.1101], ["Ga", "4c", 0, 0.25, 0.6216], ["Se", "4a", 0.7593, 0, 0.25], ["S", "4b", 0.25, 0.9949, 0]], "relaxed_in": "r²SCAN", "starting_structure": "a calculated one from the Materials Project"}, "ground_state": {"method": "r²SCAN", "program": "our DFT code", "energy_above_hull_meV_per_atom": 8, "magnetic_order": "none"}, "notes_on_the_results": {"notes": ["Aligned by the mean electrostatic potential, HSE06's valence-band top lies 0.64 eV below r²SCAN's, and its conduction-band bottom 0.19 eV above r²SCAN's, whose gap is 0.91 eV with the supercell's settings. Unless it is said below, a deep level stays put while those edges move, so its depth changes by that edge's shift.", "The level (0/−1) is shallow: no deeper state of its hole was found by a search that began in PBEsol, and a hydrogen-like model with a calculated band mass of 0.51 free-electron masses binds it by roughly 0.06 eV.", "At a charge of −1, it has 2 S at 2.40 Å and 2 Se at 2.50 Å, where Ga had 2 S at 2.32 Å and 2 Se at 2.41 Å.", "These energies put the crystal 8 meV per atom above its competing phases of other formulas, which is within the functional's error, so it is taken as level with them, which narrows the chemical potentials' range or fixes them.", "With the Fermi level less than 0.71 eV below the conduction-band bottom its energy is below zero, so it would form until it had pushed the Fermi level back."]}, "run_times": {"this_property": ["Our DFT code, r²SCAN single point (8 atoms, 72 k-points): 7 s on 4 vCPUs (Intel Xeon 6975P-C).", "Our DFT code, HSE06 single point with band energies (8 atoms, 5×5×5 k-mesh, bands at 1 k-point): 80 s on 16 vCPUs (AMD EPYC).", "Our DFT code, r²SCAN single point with band energies (8 atoms, 128 k-points, bands at 4 k-points): 19 s on 4 vCPUs (AMD EPYC).", "Our DFT code, r²SCAN DFPT Γ-point phonons, permittivity and Born charges with their ground state (8 atoms, 128 k-points, 10×10×10 k-mesh for the density and further k-points of its own for the field's response): 81 s on 16 vCPUs (AMD EPYC).", "pydefect, finite-size charge corrections, 7 runs: 2 to 3 s each on 4 vCPUs, summing to 15 s.", "Its runs, timed or not, include those on the perfect crystal, and any on an element, but not those behind its hull of competing phases."]}}